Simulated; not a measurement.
{"formula": "Ca(O2)Cl2", "space_group": "C2/m", "property": "magnetic ground state among collinear orders", "method": {"name": "r²SCAN+rVV10", "program": "dft", "known_error": "On insulators without a U in our tests, it told rightly whether a magnet has a net moment or is an antiferromagnet in 124 of 135, missed measured ordered moments by 0.4 μB on average, and gave an order to 9 of 22 that really have none. Its competing phases and elements may have used any of our builds. Put on one zero, their energies agreed within 0.13 meV per atom in nine of ten, but about one magnetic run in fifty ended in another state."}, "notes": ["The moments are spins alone, and a site's is that within a sphere whose radius is about 0.4 of its atom's shortest bond.", "Where the moments lie on non-metals, the gap in r²SCAN+rVV10 can be far narrower than a hybrid functional's."], "caution": "Some of these results are doubtful; see the notes after them.", "values": {"magnetic_order": "antiferromagnetic", "kind_of_order_is_decided_in_this_method": true, "net_moment_μB_per_formula_unit": 0.0, "site_moments_μB": {"O": [0.57, -0.57]}, "list_of_orders": [{"order": "the ground state's order (spins opposed in all of the O–O pairs at 3.13 Å, none at 5.89 Å and none at 7.90 Å)", "energy_meV_per_magnetic_atom": -2.2}, {"order": "spins opposed in all of the O–O pairs at 3.13 Å, none at 5.89 Å and all at 7.90 Å", "energy_meV_per_magnetic_atom": -2.2}, {"order": "spins opposed in half of the O–O pairs at 3.13 Å, all at 5.89 Å and all at 7.90 Å", "energy_meV_per_magnetic_atom": -1.4}, {"order": "spins opposed in half of the O–O pairs at 3.13 Å, all at 5.89 Å and none at 7.90 Å", "energy_meV_per_magnetic_atom": -1.4}, {"order": "parallel spins", "energy_meV_per_magnetic_atom": 0}]}, "structure": {"cell": {"a": 7.042, "b": 4.076, "c": 8.299, "beta": 98.73}, "sites": [["Ca", "2a", 0, 0, 0], ["Cl", "4i", 0.364, 0, 0.1711], ["O", "4i", 0.0776, 0, 0.4776]], "relaxed_in": "r²SCAN+rVV10", "starting_structure": "a calculated one from the Alexandria database"}, "ground_state": {"method": "r²SCAN+rVV10", "program": "dft", "energy_above_hull_meV_per_atom": 25}, "notes_on_the_results": {"notes": ["By their coarse meshes of k-points, the list's energies can be several meV off.", "Spins are parallel out to 1.21 Å, and opposed in all of the O–O pairs at 3.15 Å and in 2/3 at 4.07 Å. The spins form alternating (101) layers, 2.5 Å apart.", "This is the lowest state found from 12 collinear starts. The list's distances and energies, per O, are from rougher runs with fewer k-points, on the structure relaxed from parallel spins. With the two compared states relaxed and with the full k-points, this state lies 2.5 meV per O below parallel spins. The list leaves out further states, from −1.4 up."]}}